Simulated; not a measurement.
{"formula": "ZrSe2", "space_group": "P-3m1", "property": "relaxed structure and ground state", "method": {"name": "r²SCAN0", "program": "dft", "in_general": "The crystal is relaxed with density functional theory in a plane-wave PAW code, using r²SCAN0, a hybrid of r²SCAN with a quarter of exact exchange, with spin. DFT starts from a learned potential's guess (PET-MAD or PET-OMat) where that lies near the starting structure, and from the starting structure too where the guess goes far. A few collinear magnetic orders are tried wherever a moment survives, and the relaxation keeps the starting symmetry unless such an order lowers it. All this is at 0 K, for perfectly ordered crystals, without zero-point energy, spin–orbit coupling, a Hubbard U or long-range dispersion forces. Here r²SCAN relaxes each crystal first and searches its magnetic orders. r²SCAN0 then relaxes it again on a coarser k-mesh, and its energy is corrected to the usual mesh by the change that r²SCAN shows between the two. In HSE06, where we tested it, that leaves an error of about 2 meV per atom in an insulator, and up to 20 in a metal. Where both functionals give a crystal no moments and a gap of over 0.15 eV, and r²SCAN shows that the coarser mesh displaces its structure, that is corrected in the same way."}, "structure": {"cell": {"a": 3.807, "c": 6.421}, "sites": [["Zr", "1a", 0, 0, 0], ["Se", "2d", "1/3", "2/3", 0.2412]], "relaxed_in": "r²SCAN0", "starting_structure": "a calculated one from the Materials Project", "before_relaxation": {"space_group": "P-3m1", "cell": {"a": 3.811, "c": 6.4}, "sites": [["Zr", "1a", 0, 0, 0], ["Se", "2d", "1/3", "2/3", 0.2441]]}}, "values": {"volume_Å3_per_atom": 26.87, "density_g_per_cm3": 5.13, "formation_energy_eV_per_atom": -1.699, "band_gap_eV": 2.02, "least_direct_gap_eV": 2.76, "magnetic_order": "none"}, "notes_on_the_results": {"notes": ["Relaxed ZrSe₂: space group P-3m1, 3 atoms in the primitive cell, 26.87 Å³ per atom, 5.13 g/cm³", "Neighbours: Zr has 6 Se at 2.69 Å [ZrSe₆ octahedron]. Se has 3 Zr at 2.69 Å. The shortest Zr–Zr distance is 3.81 Å.", "The strongest bonds, judged by their lengths, form layers, and the shortest contact between those is Se–Se at 3.98 Å.", "Formation energy: −1.699 eV per atom, from ω-Zr (space group P6/mmm; r²SCAN0 puts this form 18 meV per atom lower than hcp Zr) and trigonal Se (space group P3_121).", "Magnetism: no moments.", "r²SCAN had relaxed the crystal to 26.88 Å³ per atom.", "Band gap (r²SCAN0): 2.02 eV, indirect, from Γ to L. The least direct gap is 2.76 eV, at Γ. On this structure r²SCAN's gap is 0.79 eV, and its least direct gap is 1.44 eV."]}, "run_times": {"this_calculation": ["r²SCAN single point, 4 runs (3 atoms): from 1 s (144 k-points) to 4 s (144 k-points, spin-polarised) on 4 vCPUs (AMD EPYC), summing to 10 s.", "r²SCAN relaxation, 2 runs (3 atoms): 10 s (288 k-points, 7 steps) and 13 s (576 k-points, 2 steps) on 4 vCPUs.", "r²SCAN0 relaxation (3 atoms, 144 k-points, 4 steps): 50 s on 16 vCPUs (AMD EPYC).", "r²SCAN single point with band energies, 3 runs (3 atoms, 320 k-points): from 2 s (bands at 21 k-points) to 4 s (bands at 190 k-points) on 4 vCPUs (AMD EPYC), summing to 8 s.", "r²SCAN0 single point (3 atoms, 240 k-points): 8 s on 16 vCPUs (AMD EPYC).", "r²SCAN0 single point with band energies (3 atoms, 240 k-points, bands at 4 k-points): 27 s on 16 vCPUs (AMD EPYC).", "Together these used 25 vCPU-minutes."]}}